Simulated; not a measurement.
{"formula": "Ca2(SO3)2·H2O", "space_group": "Pbcn", "property": "effective masses", "method": {"name": "r²SCAN without spin–orbit coupling or phonons, as the bare bands' conductivity masses, averaged over each edge's carriers at 300 K", "program": "The DFT code and BoltzTraP2 26.3.1", "known_error": "We have no test on bands as narrow as its holes', whose masses depend strongly on the functional, and whose real carriers often hop as small polarons, while in our tests the electrons' masses of 12 semiconductors were 8% off HSE06's."}, "notes": ["A carrier's mass is the harmonic mean over directions.", "The distance to the next band is the least at one k-point, among the states within 0.1 eV of the edge.", "Coordinates of k are in the reciprocal axes of the conventional cell.", "The remaining notes are on the crystal's structure and ground state.", "The gap in r²SCAN is typically 20 to 30% too narrow, by our tests."], "structure": {"cell": {"a": 10.741, "b": 6.376, "c": 9.866}, "sites": [["Ca", "8d", 0.1442, 0.0204, 0.1295], ["H", "8d", 0.0463, 0.3576, 0.309], ["S", "8d", 0.1302, 0.3347, 0.8818], ["O", "4c", 0, 0.2612, 0.25], ["O", "8d", 0.0506, 0.1377, 0.9022], ["O", "8d", 0.2105, 0.283, 0.7587], ["O", "8d", 0.2164, 0.327, 0.0043]], "relaxed_in": "r²SCAN", "starting_structure": "a measured one from the Crystallography Open Database"}, "values": {"electron_mass_mₑ": 3.0, "electron_masses_by_direction_mₑ": {"along b": 1.8, "along c": 2.3, "along a": 36}, "electron_density_of_states_mass_mₑ": 4.6, "effective_density_of_conduction_states_at_300_K_per_cm3": 2.5e+20, "conduction_bottom_at": "zone-boundary point k = (0, 0.5, 0)", "distance_to_the_next_conduction_band_eV": 0.0, "hole_mass_mₑ": 6.3, "hole_masses_by_direction_mₑ": {"along a": 4.9, "along b": 5.5, "along c": 12}, "hole_density_of_states_mass_mₑ": 7.5, "effective_density_of_valence_states_at_300_K_per_cm3": 5.1e+20, "valence_top_at": "near k = (0, 0, 0.33)", "distance_to_the_next_valence_band_eV": 0.0}, "ground_state": {"method": "r²SCAN", "program": "dft", "energy_above_hull_meV_per_atom": 62, "magnetic_order": "none"}, "notes_on_the_results": {"notes": ["Two bands meet at the conduction bottom, to within 5 meV."]}, "run_times": {"this_property": ["r²SCAN single point with band energies, 5 runs (52 atoms, 16 k-points): from 20 s (bands at 24 k-points) to 94 s (bands at 320 k-points) on 16 vCPUs (AMD EPYC), summing to 5.2 min.", "r²SCAN single point with band energies (52 atoms, 16 k-points, bands at 1 k-point): 22 s on 4 vCPUs (AMD EPYC).", "BoltzTraP2, band interpolation and Boltzmann transport (52 atoms, 16 bands, 331 irreducible k-points): 5 s on 4 vCPUs (AMD EPYC).", "Together these used 85 vCPU-minutes."]}}